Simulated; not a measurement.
{"material": "amorphous Al₀.₇Ge₀.₃O₁.₆₅ on GaN", "family": "amorphous insulators on GaN and silicon carbide", "design": {"channel": "GaN", "host": "Al", "guest": "Ge", "share": 0.3, "nitrogen": 0}, "what": "one periodic stack of amorphous Al₀.₇Ge₀.₃O₁.₆₅ and GaN(0001), with two interfaces", "formula": "Al32Ga120Ge14H18N120O85", "method": "Quenched from the melt with the learned potential PET-MAD, and partly relaxed in r²SCAN with the channel's inner planes held. The barriers use this stack's line-up, HSE06 edges for the channel, and dielectric-dependent PBE0 edges for the vibrating glass. The channel is two mirrored halves, whose backs are capped with hydrogen and face each other across a gap.", "check_against_measurements": {"summary": "Barriers for holes were compared with 18 photoemission values from three groups, mostly of simple oxides on GaN. A change of insulator within one group's values was 0.63 eV off, against 1.03 eV for predicting no change, but among the metal oxides alone it was hardly better than predicting no change. Barriers for electrons failed the same check (1.6 eV off, no better than no change), and oxynitrides, the interface's own dipole and the other properties are unchecked.", "properties": {"barrier for holes": {"bar": "missed, with an error in a change of 0.63 eV, where 0.5 was allowed and predicting no change gives 1.03", "least_change_taken_as_resolved": "0.65 eV"}}, "failed": {"barrier for electrons": "an error in a change of 1.63 eV, against a bar of 0.50 and 1.60 for predicting no change"}}, "known_limit": "Against 12 measured cases on GaN and SiC, ten of this method's conduction edges were within about 0.8 eV, as often high as low. MgO's was about 3 eV too low, and that of an oxide of Al and Ti 1.5 eV too high. So a change in the barrier for electrons between insulators was no better than predicting none.", "caveats": ["By our own rule, a cell is partly crystallised if its cations' strongest Bragg peak is over half a perfect crystal's. Glassy ones have 0.15 to 0.4 of it, and some lie between.", "The hybrid's gaps of these glasses can miss those of real films by about 2 eV either way. Silica's is 9.9 eV against a measured 8.9 (Afanas'ev and Stesmans, 2000), and MgO's barriers on GaN are 2.3 eV for holes and 0.1 for electrons, against a measured 1.2 and 2.8 (Supardan and colleagues, 2019)."], "against_photoemission": "This very pair wasn't compared. In the check's Al₂O₃ on GaN, the insulator's conduction edge over the channel's valence edge is 0.13 eV above the median of 3 series of measurements (whose values span 0.8 eV), and the barrier for holes is within 0.1 eV of the median of 2 series of measurements (whose values span 0.8 eV). This design may miss by another amount.", "quench_ps": 13.8, "partly_crystallised": false, "strongest_bragg_peak_of_the_cations": 0.205, "barriers_ev": {"electrons": 1.749, "holes": 1.752}, "r2scan_gap_at_one_k_point_ev": 1.895, "largest_force_left_ev_angstrom": 0.141, "structure_from_learned_potential": {"lattice_angstrom": [[9.567, 5.524, 0.0], [-9.567, 5.524, 0.0], [0.0, 0.0, 46.289]], "sites_fractional": [["Ga", 0.0101, 0.5005, 0.6074], ["Ga", 0.1657, 0.8332, 0.6078], ["Ga", 0.0042, 0.0041, 0.6043], ["Ga", 0.1688, 0.3265, 0.6052], ["Ga", 0.3371, 0.6726, 0.6049], ["Ga", 0.3431, 0.1647, 0.6075], ["Ga", 0.4999, 0.497, 0.6037], ["Ga", 0.668, 0.8348, 0.6069], ["Ga", 0.5178, 0.0122, 0.6089], ["Ga", 0.6628, 0.3251, 0.6098], ["Ga", 0.8383, 0.6641, 0.6017], ["Ga", 0.8408, 0.1744, 0.6018], ["N", 0.1691, 0.6713, 0.5931], ["N", 0.3333, 0.9921, 0.594], ["N", 0.1741, 0.1642, 0.5916], ["N", 0.3326, 0.5008, 0.5933], ["N", 0.5038, 0.835, 0.592], ["N", 0.5024, 0.3328, 0.5918], ["N", 0.6695, 0.6678, 0.5917], ["N", 0.8353, 0.9997, 0.5927], ["N", 0.6749, 0.1717, 0.5903], ["N", 0.84, 0.4963, 0.593], ["N", 0.0044, 0.8361, 0.5921], ["N", 0.0114, 0.3388, 0.5905], ["Ga", 0.1663, 0.6674, 0.5504], ["Ga", 0.3335, 0.9986, 0.5513], ["Ga", 0.1686, 0.1667, 0.5498], ["Ga", 0.3328, 0.5, 0.5502], ["Ga", 0.5008, 0.8346, 0.5503], ["Ga", 0.5007, 0.3322, 0.5502], ["Ga", 0.6665, 0.6672, 0.5496], ["Ga", 0.8328, 0.9992, 0.5499], ["Ga", 0.6662, 0.1673, 0.5496], ["Ga", 0.8335, 0.4969, 0.5507], ["Ga", 0.0019, 0.8342, 0.5496], ["Ga", 0.0019, 0.335, 0.5492], ["N", 0.0, 0.5, 0.5362], ["N", 0.1667, 0.8333, 0.5362], ["N", 0.0, 0.0, 0.5362], ["N", 0.1667, 0.3333, 0.5362], ["N", 0.3333, 0.6667, 0.5362], ["N", 0.3333, 0.1667, 0.5362], ["N", 0.5, 0.5, 0.5362], ["N", 0.6667, 0.8333, 0.5362], ["N", 0.5, 0.0, 0.5362], ["N", 0.6667, 0.3333, 0.5362], ["N", 0.8333, 0.6667, 0.5362], ["N", 0.8333, 0.1667, 0.5362], ["Ga", 0.0, 0.5, 0.4939], ["Ga", 0.1667, 0.8333, 0.4939], ["Ga", 0.0, 0.0, 0.4939], ["Ga", 0.1667, 0.3333, 0.4939], ["Ga", 0.3333, 0.6667, 0.4939], ["Ga", 0.3333, 0.1667, 0.4939], ["Ga", 0.5, 0.5, 0.4939], ["Ga", 0.6667, 0.8333, 0.4939], ["Ga", 0.5, 0.0, 0.4939], ["Ga", 0.6667, 0.3333, 0.4939], ["Ga", 0.8333, 0.6667, 0.4939], ["Ga", 0.8333, 0.1667, 0.4939], ["N", 0.1667, 0.6667, 0.4801], ["N", 0.3333, 1.0, 0.4801], ["N", 0.1667, 0.1667, 0.4801], ["N", 0.3333, 0.5, 0.4801], ["N", 0.5, 0.8333, 0.4801], ["N", 0.5, 0.3333, 0.4801], ["N", 0.6667, 0.6667, 0.4801], ["N", 0.8333, 1.0, 0.4801], ["N", 0.6667, 0.1667, 0.4801], ["N", 0.8333, 0.5, 0.4801], ["N", 0.0, 0.8333, 0.4801], ["N", 1.0, 0.3333, 0.4801], ["Ga", 0.1667, 0.6667, 0.4378], ["Ga", 0.3333, 1.0, 0.4378], ["Ga", 0.1667, 0.1667, 0.4378], ["Ga", 0.3333, 0.5, 0.4378], ["Ga", 0.5, 0.8333, 0.4378], ["Ga", 0.5, 0.3333, 0.4378], ["Ga", 0.6667, 0.6667, 0.4378], ["Ga", 0.8333, 1.0, 0.4378], ["Ga", 0.6667, 0.1667, 0.4378], ["Ga", 0.8333, 0.5, 0.4378], ["Ga", 0.0, 0.8333, 0.4378], ["Ga", 1.0, 0.3333, 0.4378], ["N", 0.0, 0.5, 0.424], ["N", 0.1667, 0.8333, 0.424], ["N", 0.0, 0.0, 0.424], ["N", 0.1667, 0.3333, 0.424], ["N", 0.3333, 0.6667, 0.424], ["N", 0.3333, 0.1667, 0.424], ["N", 0.5, 0.5, 0.424], ["N", 0.6667, 0.8333, 0.424], ["N", 0.5, 0.0, 0.424], ["N", 0.6667, 0.3333, 0.424], ["N", 0.8333, 0.6667, 0.424], ["N", 0.8333, 0.1667, 0.424], ["Ga", 0.0, 0.5, 0.3817], ["Ga", 0.1667, 0.8333, 0.3817], ["Ga", 0.0, 0.0, 0.3817], ["Ga", 0.1667, 0.3333, 0.3817], ["Ga", 0.3333, 0.6667, 0.3817], ["Ga", 0.3333, 0.1667, 0.3817], ["Ga", 0.5, 0.5, 0.3817], ["Ga", 0.6667, 0.8333, 0.3817], ["Ga", 0.5, 0.0, 0.3817], ["Ga", 0.6667, 0.3333, 0.3817], ["Ga", 0.8333, 0.6667, 0.3817], ["Ga", 0.8333, 0.1667, 0.3817], ["N", 0.1667, 0.6667, 0.3679], ["N", 0.3333, 1.0, 0.3679], ["N", 0.1667, 0.1667, 0.3679], ["N", 0.3333, 0.5, 0.3679], ["N", 0.5, 0.8333, 0.3679], ["N", 0.5, 0.3333, 0.3679], ["N", 0.6667, 0.6667, 0.3679], ["N", 0.8333, 1.0, 0.3679], ["N", 0.6667, 0.1667, 0.3679], ["N", 0.8333, 0.5, 0.3679], ["N", 0.0, 0.8333, 0.3679], ["N", 1.0, 0.3333, 0.3679], ["H", 0.3333, 1.0, 0.3458], ["H", 0.1667, 0.1667, 0.3458], ["H", 0.3333, 0.5, 0.3458], ["H", 0.5, 0.8333, 0.3458], ["H", 0.6667, 0.6667, 0.3458], ["H", 0.6667, 0.1667, 0.3458], ["H", 0.8333, 0.5, 0.3458], ["H", 0.0, 0.8333, 0.3458], ["H", 1.0, 0.3333, 0.3458], ["Ga", 0.0023, 0.5003, 0.999], ["Ga", 0.1652, 0.8332, 0.0009], ["Ga", 0.0038, 0.0074, 0.9982], ["Ga", 0.1687, 0.3365, 0.0026], ["Ga", 0.3344, 0.6697, 0.0026], ["Ga", 0.3376, 0.1692, 0.0036], ["Ga", 0.5032, 0.5045, 0.0016], ["Ga", 0.6728, 0.8405, 0.9991], ["Ga", 0.5029, 0.0026, 0.0001], ["Ga", 0.6647, 0.3337, 0.9995], ["Ga", 0.8296, 0.6646, 0.9979], ["Ga", 0.8357, 0.1704, 0.9984], ["N", 0.1665, 0.6668, 0.0147], ["N", 0.3345, 0.9998, 0.0144], ["N", 0.1688, 0.1692, 0.0148], ["N", 0.3357, 0.504, 0.0144], ["N", 0.5026, 0.8356, 0.0139], ["N", 0.5007, 0.339, 0.0155], ["N", 0.6685, 0.671, 0.0139], ["N", 0.8398, 0.0071, 0.0135], ["N", 0.6675, 0.1673, 0.0136], ["N", 0.835, 0.5008, 0.0128], ["N", 0.9974, 0.8353, 0.0118], ["N", 0.002, 0.3344, 0.0143], ["Ga", 0.1659, 0.666, 0.0564], ["Ga", 0.3338, 0.9993, 0.0564], ["Ga", 0.166, 0.1662, 0.0565], ["Ga", 0.334, 0.5005, 0.0568], ["Ga", 0.5013, 0.8342, 0.056], ["Ga", 0.5009, 0.3345, 0.0569], ["Ga", 0.6677, 0.668, 0.0558], ["Ga", 0.8347, 0.0016, 0.0554], ["Ga", 0.6672, 0.1668, 0.0556], ["Ga", 0.8337, 0.5003, 0.0552], ["Ga", 0.9989, 0.8337, 0.055], ["Ga", 0.9993, 0.3331, 0.0561], ["N", 0.0, 0.5, 0.0699], ["N", 0.1667, 0.8333, 0.0699], ["N", 0.0, 0.0, 0.0699], ["N", 0.1667, 0.3333, 0.0699], ["N", 0.3333, 0.6667, 0.0699], ["N", 0.3333, 0.1667, 0.0699], ["N", 0.5, 0.5, 0.0699], ["N", 0.6667, 0.8333, 0.0699], ["N", 0.5, 0.0, 0.0699], ["N", 0.6667, 0.3333, 0.0699], ["N", 0.8333, 0.6667, 0.0699], ["N", 0.8333, 0.1667, 0.0699], ["Ga", 0.0, 0.5, 0.1122], ["Ga", 0.1667, 0.8333, 0.1122], ["Ga", 0.0, 0.0, 0.1122], ["Ga", 0.1667, 0.3333, 0.1122], ["Ga", 0.3333, 0.6667, 0.1122], ["Ga", 0.3333, 0.1667, 0.1122], ["Ga", 0.5, 0.5, 0.1122], ["Ga", 0.6667, 0.8333, 0.1122], ["Ga", 0.5, 0.0, 0.1122], ["Ga", 0.6667, 0.3333, 0.1122], ["Ga", 0.8333, 0.6667, 0.1122], ["Ga", 0.8333, 0.1667, 0.1122], ["N", 0.1667, 0.6667, 0.126], ["N", 0.3333, 1.0, 0.126], ["N", 0.1667, 0.1667, 0.126], ["N", 0.3333, 0.5, 0.126], ["N", 0.5, 0.8333, 0.126], ["N", 0.5, 0.3333, 0.126], ["N", 0.6667, 0.6667, 0.126], ["N", 0.8333, 1.0, 0.126], ["N", 0.6667, 0.1667, 0.126], ["N", 0.8333, 0.5, 0.126], ["N", 0.0, 0.8333, 0.126], ["N", 1.0, 0.3333, 0.126], ["Ga", 0.1667, 0.6667, 0.1683], ["Ga", 0.3333, 1.0, 0.1683], ["Ga", 0.1667, 0.1667, 0.1683], ["Ga", 0.3333, 0.5, 0.1683], ["Ga", 0.5, 0.8333, 0.1683], ["Ga", 0.5, 0.3333, 0.1683], ["Ga", 0.6667, 0.6667, 0.1683], ["Ga", 0.8333, 1.0, 0.1683], ["Ga", 0.6667, 0.1667, 0.1683], ["Ga", 0.8333, 0.5, 0.1683], ["Ga", 0.0, 0.8333, 0.1683], ["Ga", 1.0, 0.3333, 0.1683], ["N", 0.0, 0.5, 0.1822], ["N", 0.1667, 0.8333, 0.1822], ["N", 0.0, 0.0, 0.1822], ["N", 0.1667, 0.3333, 0.1822], ["N", 0.3333, 0.6667, 0.1822], ["N", 0.3333, 0.1667, 0.1822], ["N", 0.5, 0.5, 0.1822], ["N", 0.6667, 0.8333, 0.1822], ["N", 0.5, 0.0, 0.1822], ["N", 0.6667, 0.3333, 0.1822], ["N", 0.8333, 0.6667, 0.1822], ["N", 0.8333, 0.1667, 0.1822], ["Ga", 0.0, 0.5, 0.2244], ["Ga", 0.1667, 0.8333, 0.2244], ["Ga", 0.0, 0.0, 0.2244], ["Ga", 0.1667, 0.3333, 0.2244], ["Ga", 0.3333, 0.6667, 0.2244], ["Ga", 0.3333, 0.1667, 0.2244], ["Ga", 0.5, 0.5, 0.2244], ["Ga", 0.6667, 0.8333, 0.2244], ["Ga", 0.5, 0.0, 0.2244], ["Ga", 0.6667, 0.3333, 0.2244], ["Ga", 0.8333, 0.6667, 0.2244], ["Ga", 0.8333, 0.1667, 0.2244], ["N", 0.1667, 0.6667, 0.2383], ["N", 0.3333, 1.0, 0.2383], ["N", 0.1667, 0.1667, 0.2383], ["N", 0.3333, 0.5, 0.2383], ["N", 0.5, 0.8333, 0.2383], ["N", 0.5, 0.3333, 0.2383], ["N", 0.6667, 0.6667, 0.2383], ["N", 0.8333, 1.0, 0.2383], ["N", 0.6667, 0.1667, 0.2383], ["N", 0.8333, 0.5, 0.2383], ["N", 0.0, 0.8333, 0.2383], ["N", 1.0, 0.3333, 0.2383], ["H", 0.3333, 1.0, 0.2603], ["H", 0.1667, 0.1667, 0.2603], ["H", 0.3333, 0.5, 0.2603], ["H", 0.5, 0.8333, 0.2603], ["H", 0.6667, 0.6667, 0.2603], ["H", 0.6667, 0.1667, 0.2603], ["H", 0.8333, 0.5, 0.2603], ["H", 0.0, 0.8333, 0.2603], ["H", 1.0, 0.3333, 0.2603], ["O", 0.4915, 0.8909, 0.8099], ["O", 0.0671, 0.0534, 0.7635], ["O", 0.3312, 0.6644, 0.9599], ["Al", 0.2085, 0.874, 0.6906], ["Ge", 0.6528, 0.593, 0.9374], ["Al", 0.4488, 0.3144, 0.7274], ["Al", 0.8162, 0.1078, 0.8265], ["O", 0.1679, 0.8092, 0.9618], ["O", 0.2009, 0.3361, 0.7604], ["O", 0.8429, 0.6968, 0.6422], ["Ge", 0.6619, 0.702, 0.7734], ["Al", 0.6819, 0.3458, 0.903], ["O", 0.2016, 0.2855, 0.8151], ["Al", 0.3348, 0.3508, 0.8833], ["O", 0.8767, 0.6547, 0.7424], ["O", 0.3911, 0.9917, 0.683], ["O", 0.8079, 0.8476, 0.7836], ["Al", 0.7446, 0.1087, 0.6656], ["Al", 0.2551, 0.4573, 0.828], ["O", 0.6896, 0.5494, 0.6896], ["O", 0.5049, 0.0684, 0.8456], ["O", 0.1611, 0.4794, 0.8587], ["O", 0.2673, 0.57, 0.7993], ["O", 0.045, 0.3196, 0.9148], ["O", 0.3945, 0.4406, 0.7214], ["Al", 0.5212, 0.0735, 0.8051], ["O", 0.5916, 0.4334, 0.917], ["O", 0.0318, 0.4893, 0.9607], ["O", 0.7966, 0.6398, 0.9589], ["O", 0.6459, 0.682, 0.7337], ["O", 0.868, 0.8141, 0.693], ["O", 0.8185, 0.4525, 0.7862], ["Al", 0.9837, 0.9199, 0.796], ["O", 0.5095, 0.0458, 0.7403], ["Al", 0.6336, 0.4111, 0.7849], ["Al", 0.0255, 0.3352, 0.6602], ["O", 0.534, 0.177, 0.9137], ["O", 0.0389, 0.0544, 0.9584], ["Ge", 0.0792, 0.2081, 0.7845], ["Ge", 0.8853, 0.312, 0.7179], ["O", 0.1569, 0.2379, 0.8716], ["O", 0.5155, 0.1589, 0.633], ["Al", 0.7368, 0.8905, 0.9257], ["Al", 0.3379, 0.9872, 0.7544], ["O", 0.1482, 0.2049, 0.704], ["Al", 0.831, 0.296, 0.7808], ["O", 0.5048, 0.7052, 0.768], ["O", 0.368, 0.2306, 0.8584], ["O", 0.214, 0.3523, 0.9617], ["Al", 0.5391, 0.8191, 0.6656], ["Ge", 0.9347, 0.3444, 0.9384], ["Al", 0.0532, 0.3177, 0.8774], ["O", 0.0049, 0.3379, 0.7888], ["O", 0.3174, 0.2553, 0.9173], ["O", 0.7772, 0.2276, 0.7462], ["O", 0.6558, 0.1882, 0.6838], ["Ge", 0.9771, 0.8493, 0.6636], ["O", 0.3387, 0.5035, 0.9071], ["O", 0.8355, 0.1951, 0.9595], ["O", 0.6148, 0.3145, 0.9628], ["Ge", 0.5449, 0.039, 0.706], ["Ge", 0.1932, 0.1911, 0.9463], ["O", 0.1255, 0.2687, 0.644], ["O", 0.36, 0.8652, 0.9127], ["Al", 0.5174, 0.9071, 0.8475], ["O", 0.2931, 0.1572, 0.6483], ["O", 0.6298, 0.5603, 0.7942], ["O", 0.8936, 0.2021, 0.8602], ["Ge", 0.2548, 0.6121, 0.6739], ["O", 0.3221, 0.1385, 0.7353], ["Al", 0.3939, 0.7467, 0.7878], ["O", 0.1216, 0.8244, 0.6523], ["Ge", 0.667, 0.617, 0.6562], ["Al", 0.4331, 0.1539, 0.6649], ["Al", 0.1473, 0.4745, 0.7671], ["O", 0.0736, 0.5917, 0.7607], ["O", 0.6989, 0.9683, 0.8492], ["O", 0.3646, 0.7206, 0.6454], ["O", 0.509, 0.4897, 0.6434], ["O", 0.1963, 0.7039, 0.6959], ["O", 0.7221, 0.4169, 0.646], ["Al", 0.5231, 0.0165, 0.9221], ["Ge", 0.3103, 0.8106, 0.9473], ["O", 0.8781, 0.9859, 0.9029], ["Ge", 0.5258, 0.2402, 0.8476], ["O", 0.1832, 0.4402, 0.6848], ["O", 0.903, 0.2156, 0.6889], ["O", 0.616, 0.9751, 0.6411], ["O", 0.1935, 0.8682, 0.7298], ["Al", 0.3377, 0.5169, 0.9446], ["O", 0.6376, 0.9579, 0.6931], ["O", 0.6947, 0.8701, 0.9615], ["O", 0.0959, 0.0036, 0.825], ["O", 0.6697, 0.3566, 0.8662], ["O", 0.3302, 0.1715, 0.9635], ["O", 0.9326, 0.0868, 0.8048], ["O", 0.9972, 0.9998, 0.6459], ["O", 0.4384, 0.6898, 0.6933], ["O", 0.3297, 0.8138, 0.7624], ["Al", 0.1462, 0.0719, 0.7273], ["O", 0.7182, 0.1597, 0.8043], ["O", 0.8414, 0.3805, 0.9134], ["O", 0.6546, 0.7711, 0.649], ["O", 0.5882, 0.3714, 0.7496], ["O", 0.5071, 0.2886, 0.6915], ["O", 0.0815, 0.5062, 0.6454], ["O", 0.277, 0.5813, 0.7379], ["Al", 0.4772, 0.2663, 0.9388], ["O", 0.0063, 0.7695, 0.7949], ["Al", 0.2095, 0.7081, 0.7363], ["Al", 0.3369, 0.5921, 0.8753], ["Al", 0.7829, 0.6763, 0.7168], ["Ge", 0.944, 0.6271, 0.7734], ["O", 0.6567, 0.9957, 0.9081], ["Al", 0.1917, 0.1577, 0.8415], ["Ge", 0.6937, 0.3818, 0.6825], ["O", 0.5606, 0.2752, 0.8107], ["O", 0.3718, 0.0472, 0.7888], ["O", 0.4934, 0.5263, 0.9601], ["O", 0.1289, 0.9857, 0.6906], ["O", 0.8606, 0.2268, 0.6399], ["O", 0.049, 0.3819, 0.7321], ["O", 0.3886, 0.4868, 0.8543], ["Al", 0.2055, 0.3767, 0.7202], ["Al", 0.7933, 0.0458, 0.8819], ["O", 0.8495, 0.4366, 0.7018], ["Al", 0.1464, 0.1463, 0.6665], ["Al", 0.4565, 0.6239, 0.7294], ["O", 0.4723, 0.9679, 0.9603], ["O", 0.4129, 0.7587, 0.8651], ["O", 0.6536, 0.7129, 0.9141]]}, "structure_after_r2scan": {"lattice_angstrom": [[9.567, 5.524, 0.0], [-9.567, 5.524, 0.0], [0.0, 0.0, 46.289]], "sites_fractional": [["Ga", 0.0063, 0.4989, 0.6076], ["Ga", 0.1627, 0.8316, 0.608], ["Ga", 0.0009, 0.0023, 0.6045], ["Ga", 0.165, 0.3248, 0.6056], ["Ga", 0.334, 0.6716, 0.6051], ["Ga", 0.3394, 0.1633, 0.6079], ["Ga", 0.4968, 0.4961, 0.6037], ["Ga", 0.6645, 0.8342, 0.607], ["Ga", 0.5144, 0.0119, 0.6091], ["Ga", 0.6586, 0.3236, 0.6102], ["Ga", 0.835, 0.6629, 0.602], ["Ga", 0.837, 0.1731, 0.6021], ["N", 0.166, 0.6695, 0.5931], ["N", 0.3299, 0.9913, 0.594], ["N", 0.1706, 0.1629, 0.5918], ["N", 0.329, 0.4994, 0.5934], ["N", 0.5008, 0.8343, 0.5921], ["N", 0.4989, 0.3315, 0.5919], ["N", 0.6668, 0.6675, 0.5918], ["N", 0.8324, 0.9988, 0.5928], ["N", 0.6718, 0.1709, 0.5905], ["N", 0.8365, 0.4954, 0.5932], ["N", 0.0015, 0.8347, 0.5922], ["N", 0.0082, 0.3373, 0.5907], ["Ga", 0.1661, 0.6674, 0.5505], ["Ga", 0.3333, 0.9986, 0.5513], ["Ga", 0.1685, 0.1667, 0.5499], ["Ga", 0.3324, 0.4999, 0.5503], ["Ga", 0.5007, 0.8347, 0.5503], ["Ga", 0.5005, 0.3321, 0.5503], ["Ga", 0.6664, 0.6672, 0.5497], ["Ga", 0.8326, 0.9992, 0.55], ["Ga", 0.666, 0.1673, 0.5497], ["Ga", 0.8334, 0.4968, 0.5508], ["Ga", 0.0018, 0.8342, 0.5497], ["Ga", 0.0017, 0.335, 0.5494], ["N", 0.0, 0.5, 0.5362], ["N", 0.1667, 0.8333, 0.5362], ["N", 0.0, 0.0, 0.5362], ["N", 0.1667, 0.3333, 0.5362], ["N", 0.3333, 0.6667, 0.5362], ["N", 0.3333, 0.1667, 0.5362], ["N", 0.5, 0.5, 0.5362], ["N", 0.6667, 0.8333, 0.5362], ["N", 0.5, 0.0, 0.5362], ["N", 0.6667, 0.3333, 0.5362], ["N", 0.8333, 0.6667, 0.5362], ["N", 0.8333, 0.1667, 0.5362], ["Ga", 0.0, 0.5, 0.4939], ["Ga", 0.1667, 0.8333, 0.4939], ["Ga", 0.0, 0.0, 0.4939], ["Ga", 0.1667, 0.3333, 0.4939], ["Ga", 0.3333, 0.6667, 0.4939], ["Ga", 0.3333, 0.1667, 0.4939], ["Ga", 0.5, 0.5, 0.4939], ["Ga", 0.6667, 0.8333, 0.4939], ["Ga", 0.5, 0.0, 0.4939], ["Ga", 0.6667, 0.3333, 0.4939], ["Ga", 0.8333, 0.6667, 0.4939], ["Ga", 0.8333, 0.1667, 0.4939], ["N", 0.1667, 0.6667, 0.4801], ["N", 0.3333, 1.0, 0.4801], ["N", 0.1667, 0.1667, 0.4801], ["N", 0.3333, 0.5, 0.4801], ["N", 0.5, 0.8333, 0.4801], ["N", 0.5, 0.3333, 0.4801], ["N", 0.6667, 0.6667, 0.4801], ["N", 0.8333, 1.0, 0.4801], ["N", 0.6667, 0.1667, 0.4801], ["N", 0.8333, 0.5, 0.4801], ["N", 0.0, 0.8333, 0.4801], ["N", 1.0, 0.3333, 0.4801], ["Ga", 0.1667, 0.6667, 0.4378], ["Ga", 0.3333, 1.0, 0.4378], ["Ga", 0.1667, 0.1667, 0.4378], ["Ga", 0.3333, 0.5, 0.4378], ["Ga", 0.5, 0.8333, 0.4378], ["Ga", 0.5, 0.3333, 0.4378], ["Ga", 0.6667, 0.6667, 0.4378], ["Ga", 0.8333, 1.0, 0.4378], ["Ga", 0.6667, 0.1667, 0.4378], ["Ga", 0.8333, 0.5, 0.4378], ["Ga", 0.0, 0.8333, 0.4378], ["Ga", 1.0, 0.3333, 0.4378], ["N", 0.0, 0.5, 0.424], ["N", 0.1667, 0.8333, 0.424], ["N", 0.0, 0.0, 0.424], ["N", 0.1667, 0.3333, 0.424], ["N", 0.3333, 0.6667, 0.424], ["N", 0.3333, 0.1667, 0.424], ["N", 0.5, 0.5, 0.424], ["N", 0.6667, 0.8333, 0.424], ["N", 0.5, 0.0, 0.424], ["N", 0.6667, 0.3333, 0.424], ["N", 0.8333, 0.6667, 0.424], ["N", 0.8333, 0.1667, 0.424], ["Ga", 0.0, 0.5, 0.3817], ["Ga", 0.1667, 0.8333, 0.3817], ["Ga", 0.0, 0.0, 0.3817], ["Ga", 0.1667, 0.3333, 0.3817], ["Ga", 0.3333, 0.6667, 0.3817], ["Ga", 0.3333, 0.1667, 0.3817], ["Ga", 0.5, 0.5, 0.3817], ["Ga", 0.6667, 0.8333, 0.3817], ["Ga", 0.5, 0.0, 0.3817], ["Ga", 0.6667, 0.3333, 0.3817], ["Ga", 0.8333, 0.6667, 0.3817], ["Ga", 0.8333, 0.1667, 0.3817], ["N", 0.1667, 0.6667, 0.3679], ["N", 0.3333, 1.0, 0.3679], ["N", 0.1667, 0.1667, 0.3679], ["N", 0.3333, 0.5, 0.3679], ["N", 0.5, 0.8333, 0.3679], ["N", 0.5, 0.3333, 0.3679], ["N", 0.6667, 0.6667, 0.3679], ["N", 0.8333, 1.0, 0.3679], ["N", 0.6667, 0.1667, 0.3679], ["N", 0.8333, 0.5, 0.3679], ["N", 0.0, 0.8333, 0.3679], ["N", 1.0, 0.3333, 0.3679], ["H", 0.3333, 1.0, 0.3458], ["H", 0.1667, 0.1667, 0.3458], ["H", 0.3333, 0.5, 0.3458], ["H", 0.5, 0.8333, 0.3458], ["H", 0.6667, 0.6667, 0.3458], ["H", 0.6667, 0.1667, 0.3458], ["H", 0.8333, 0.5, 0.3458], ["H", 0.0, 0.8333, 0.3458], ["H", 1.0, 0.3333, 0.3458], ["Ga", 0.0005, 0.4991, 0.9988], ["Ga", 0.1626, 0.8317, 0.0012], ["Ga", 0.0007, 0.0054, 0.9984], ["Ga", 0.1659, 0.3344, 0.0027], ["Ga", 0.3322, 0.6679, 0.0026], ["Ga", 0.3351, 0.1675, 0.0039], ["Ga", 0.5004, 0.5029, 0.0016], ["Ga", 0.6707, 0.8392, 0.9991], ["Ga", 0.5007, 0.0009, 0.0003], ["Ga", 0.6618, 0.332, 0.9994], ["Ga", 0.8263, 0.6627, 0.9977], ["Ga", 0.833, 0.1698, 0.9983], ["N", 0.1646, 0.6652, 0.0146], ["N", 0.3325, 0.9983, 0.0145], ["N", 0.1665, 0.1675, 0.0148], ["N", 0.3332, 0.5022, 0.0145], ["N", 0.5004, 0.8339, 0.0139], ["N", 0.4984, 0.3377, 0.0155], ["N", 0.6659, 0.6695, 0.0138], ["N", 0.8371, 0.0064, 0.0135], ["N", 0.6652, 0.1663, 0.0136], ["N", 0.8329, 0.4994, 0.0125], ["N", 0.9944, 0.8332, 0.0118], ["N", 0.9998, 0.3333, 0.0142], ["Ga", 0.1657, 0.6658, 0.0564], ["Ga", 0.3338, 0.9993, 0.0565], ["Ga", 0.1658, 0.1662, 0.0566], ["Ga", 0.3338, 0.5004, 0.0568], ["Ga", 0.5012, 0.8341, 0.056], ["Ga", 0.5008, 0.3345, 0.0568], ["Ga", 0.6675, 0.6678, 0.0558], ["Ga", 0.8345, 0.0017, 0.0554], ["Ga", 0.667, 0.1667, 0.0556], ["Ga", 0.8336, 0.5002, 0.055], ["Ga", 0.9986, 0.8335, 0.0551], ["Ga", 0.9991, 0.333, 0.056], ["N", 0.0, 0.5, 0.0699], ["N", 0.1667, 0.8333, 0.0699], ["N", 0.0, 0.0, 0.0699], ["N", 0.1667, 0.3333, 0.0699], ["N", 0.3333, 0.6667, 0.0699], ["N", 0.3333, 0.1667, 0.0699], ["N", 0.5, 0.5, 0.0699], ["N", 0.6667, 0.8333, 0.0699], ["N", 0.5, 0.0, 0.0699], ["N", 0.6667, 0.3333, 0.0699], ["N", 0.8333, 0.6667, 0.0699], ["N", 0.8333, 0.1667, 0.0699], ["Ga", 0.0, 0.5, 0.1122], ["Ga", 0.1667, 0.8333, 0.1122], ["Ga", 0.0, 0.0, 0.1122], ["Ga", 0.1667, 0.3333, 0.1122], ["Ga", 0.3333, 0.6667, 0.1122], ["Ga", 0.3333, 0.1667, 0.1122], ["Ga", 0.5, 0.5, 0.1122], ["Ga", 0.6667, 0.8333, 0.1122], ["Ga", 0.5, 0.0, 0.1122], ["Ga", 0.6667, 0.3333, 0.1122], ["Ga", 0.8333, 0.6667, 0.1122], ["Ga", 0.8333, 0.1667, 0.1122], ["N", 0.1667, 0.6667, 0.126], ["N", 0.3333, 1.0, 0.126], ["N", 0.1667, 0.1667, 0.126], ["N", 0.3333, 0.5, 0.126], ["N", 0.5, 0.8333, 0.126], ["N", 0.5, 0.3333, 0.126], ["N", 0.6667, 0.6667, 0.126], ["N", 0.8333, 1.0, 0.126], ["N", 0.6667, 0.1667, 0.126], ["N", 0.8333, 0.5, 0.126], ["N", 0.0, 0.8333, 0.126], ["N", 1.0, 0.3333, 0.126], ["Ga", 0.1667, 0.6667, 0.1683], ["Ga", 0.3333, 1.0, 0.1683], ["Ga", 0.1667, 0.1667, 0.1683], ["Ga", 0.3333, 0.5, 0.1683], ["Ga", 0.5, 0.8333, 0.1683], ["Ga", 0.5, 0.3333, 0.1683], ["Ga", 0.6667, 0.6667, 0.1683], ["Ga", 0.8333, 1.0, 0.1683], ["Ga", 0.6667, 0.1667, 0.1683], ["Ga", 0.8333, 0.5, 0.1683], ["Ga", 0.0, 0.8333, 0.1683], ["Ga", 1.0, 0.3333, 0.1683], ["N", 0.0, 0.5, 0.1822], ["N", 0.1667, 0.8333, 0.1822], ["N", 0.0, 0.0, 0.1822], ["N", 0.1667, 0.3333, 0.1822], ["N", 0.3333, 0.6667, 0.1822], ["N", 0.3333, 0.1667, 0.1822], ["N", 0.5, 0.5, 0.1822], ["N", 0.6667, 0.8333, 0.1822], ["N", 0.5, 0.0, 0.1822], ["N", 0.6667, 0.3333, 0.1822], ["N", 0.8333, 0.6667, 0.1822], ["N", 0.8333, 0.1667, 0.1822], ["Ga", 0.0, 0.5, 0.2244], ["Ga", 0.1667, 0.8333, 0.2244], ["Ga", 0.0, 0.0, 0.2244], ["Ga", 0.1667, 0.3333, 0.2244], ["Ga", 0.3333, 0.6667, 0.2244], ["Ga", 0.3333, 0.1667, 0.2244], ["Ga", 0.5, 0.5, 0.2244], ["Ga", 0.6667, 0.8333, 0.2244], ["Ga", 0.5, 0.0, 0.2244], ["Ga", 0.6667, 0.3333, 0.2244], ["Ga", 0.8333, 0.6667, 0.2244], ["Ga", 0.8333, 0.1667, 0.2244], ["N", 0.1667, 0.6667, 0.2383], ["N", 0.3333, 1.0, 0.2383], ["N", 0.1667, 0.1667, 0.2383], ["N", 0.3333, 0.5, 0.2383], ["N", 0.5, 0.8333, 0.2383], ["N", 0.5, 0.3333, 0.2383], ["N", 0.6667, 0.6667, 0.2383], ["N", 0.8333, 1.0, 0.2383], ["N", 0.6667, 0.1667, 0.2383], ["N", 0.8333, 0.5, 0.2383], ["N", 0.0, 0.8333, 0.2383], ["N", 1.0, 0.3333, 0.2383], ["H", 0.3333, 1.0, 0.2603], ["H", 0.1667, 0.1667, 0.2603], ["H", 0.3333, 0.5, 0.2603], ["H", 0.5, 0.8333, 0.2603], ["H", 0.6667, 0.6667, 0.2603], ["H", 0.6667, 0.1667, 0.2603], ["H", 0.8333, 0.5, 0.2603], ["H", 0.0, 0.8333, 0.2603], ["H", 1.0, 0.3333, 0.2603], ["O", 0.4816, 0.8863, 0.81], ["O", 0.0576, 0.0483, 0.7636], ["O", 0.3264, 0.66, 0.9599], ["Al", 0.2017, 0.8715, 0.6908], ["Ge", 0.646, 0.5888, 0.9373], ["Al", 0.4394, 0.3107, 0.7277], ["Al", 0.8063, 0.1026, 0.8265], ["O", 0.1649, 0.809, 0.9621], ["O", 0.1913, 0.332, 0.7607], ["O", 0.8374, 0.6958, 0.6424], ["Ge", 0.6517, 0.6979, 0.7737], ["Al", 0.6751, 0.3419, 0.9031], ["O", 0.1924, 0.2794, 0.8152], ["Al", 0.3273, 0.3455, 0.8834], ["O", 0.8676, 0.6508, 0.7426], ["O", 0.3845, 0.9895, 0.6832], ["O", 0.7973, 0.8432, 0.7842], ["Al", 0.7379, 0.107, 0.6661], ["Al", 0.2468, 0.4514, 0.828], ["O", 0.6818, 0.547, 0.6899], ["O", 0.4962, 0.0635, 0.8457], ["O", 0.1533, 0.4732, 0.8587], ["O", 0.2581, 0.5649, 0.7995], ["O", 0.0382, 0.3157, 0.9147], ["O", 0.3852, 0.4366, 0.7217], ["Al", 0.5115, 0.0687, 0.8051], ["O", 0.5846, 0.4289, 0.9172], ["O", 0.0281, 0.4886, 0.9603], ["O", 0.7903, 0.6372, 0.9588], ["O", 0.6365, 0.6786, 0.734], ["O", 0.8602, 0.8104, 0.6931], ["O", 0.8082, 0.4479, 0.7863], ["Al", 0.9736, 0.9154, 0.7963], ["O", 0.5012, 0.0434, 0.7405], ["Al", 0.6235, 0.407, 0.7852], ["Al", 0.0189, 0.3325, 0.6607], ["O", 0.5278, 0.1727, 0.914], ["O", 0.0335, 0.05, 0.9587], ["Ge", 0.0696, 0.2029, 0.7847], ["Ge", 0.8767, 0.309, 0.7183], ["O", 0.1494, 0.2333, 0.8716], ["O", 0.5109, 0.1573, 0.6334], ["Al", 0.7304, 0.8853, 0.9255], ["Al", 0.3292, 0.9834, 0.7547], ["O", 0.1392, 0.2008, 0.7043], ["Al", 0.8216, 0.2918, 0.7811], ["O", 0.4945, 0.701, 0.7682], ["O", 0.3598, 0.2256, 0.8583], ["O", 0.2093, 0.3476, 0.9618], ["Al", 0.5333, 0.8177, 0.6661], ["Ge", 0.9297, 0.3431, 0.9383], ["Al", 0.0449, 0.3121, 0.8774], ["O", 0.9953, 0.3331, 0.789], ["O", 0.3116, 0.2512, 0.9173], ["O", 0.7683, 0.2238, 0.7465], ["O", 0.649, 0.1866, 0.6842], ["Ge", 0.9713, 0.8466, 0.664], ["O", 0.3313, 0.4982, 0.907], ["O", 0.8303, 0.1943, 0.9594], ["O", 0.6088, 0.311, 0.9628], ["Ge", 0.5382, 0.0374, 0.7063], ["Ge", 0.1874, 0.1865, 0.9463], ["O", 0.1189, 0.266, 0.6443], ["O", 0.3545, 0.8613, 0.9129], ["Al", 0.5073, 0.9014, 0.8475], ["O", 0.2866, 0.1549, 0.6486], ["O", 0.6183, 0.5556, 0.7944], ["O", 0.8851, 0.1961, 0.8602], ["Ge", 0.2484, 0.6094, 0.6742], ["O", 0.313, 0.1346, 0.7356], ["Al", 0.3833, 0.742, 0.788], ["O", 0.1163, 0.8229, 0.6523], ["Ge", 0.6615, 0.6156, 0.6565], ["Al", 0.427, 0.1521, 0.6651], ["Al", 0.1377, 0.4703, 0.7674], ["O", 0.0643, 0.5879, 0.7608], ["O", 0.6888, 0.9628, 0.8492], ["O", 0.3596, 0.7178, 0.6457], ["O", 0.5038, 0.4895, 0.6434], ["O", 0.1896, 0.7016, 0.696], ["O", 0.7156, 0.4153, 0.6464], ["Al", 0.5174, 0.0125, 0.9223], ["Ge", 0.305, 0.8066, 0.9476], ["O", 0.87, 0.9781, 0.9022], ["Ge", 0.5179, 0.2355, 0.8478], ["O", 0.1762, 0.4377, 0.6853], ["O", 0.8959, 0.2133, 0.6894], ["O", 0.6103, 0.9733, 0.6415], ["O", 0.1855, 0.8652, 0.7298], ["Al", 0.3314, 0.5118, 0.9445], ["O", 0.6313, 0.9566, 0.6935], ["O", 0.691, 0.8665, 0.9614], ["O", 0.0857, 0.9973, 0.8254], ["O", 0.6615, 0.352, 0.8663], ["O", 0.3244, 0.1681, 0.9638], ["O", 0.922, 0.0817, 0.8048], ["O", 0.9924, 0.9973, 0.646], ["O", 0.4311, 0.6878, 0.6936], ["O", 0.3207, 0.8099, 0.7625], ["Al", 0.137, 0.0677, 0.7277], ["O", 0.7085, 0.1543, 0.8043], ["O", 0.8352, 0.378, 0.9133], ["O", 0.6481, 0.769, 0.6492], ["O", 0.5787, 0.3676, 0.7499], ["O", 0.4988, 0.286, 0.6919], ["O", 0.0755, 0.5033, 0.6457], ["O", 0.2675, 0.5772, 0.7381], ["Al", 0.4708, 0.262, 0.939], ["O", 0.9956, 0.7648, 0.7951], ["Al", 0.2006, 0.7046, 0.7365], ["Al", 0.3287, 0.5865, 0.8753], ["Al", 0.7741, 0.6737, 0.7172], ["Ge", 0.9343, 0.6227, 0.7736], ["O", 0.6496, 0.9903, 0.9081], ["Al", 0.1829, 0.1516, 0.8416], ["Ge", 0.6859, 0.3795, 0.6829], ["O", 0.552, 0.2709, 0.8109], ["O", 0.3624, 0.0427, 0.7891], ["O", 0.4868, 0.521, 0.9601], ["O", 0.1217, 0.9827, 0.691], ["O", 0.8544, 0.2241, 0.6402], ["O", 0.0402, 0.3784, 0.7323], ["O", 0.3803, 0.481, 0.8543], ["Al", 0.1965, 0.3727, 0.7206], ["Al", 0.7849, 0.039, 0.8817], ["O", 0.8416, 0.4342, 0.7022], ["Al", 0.1403, 0.144, 0.667], ["Al", 0.447, 0.6198, 0.7297], ["O", 0.4671, 0.9638, 0.9605], ["O", 0.4037, 0.7527, 0.865], ["O", 0.6446, 0.7075, 0.9141]]}, "definitions": "The barrier for holes is the channel's valence edge less the insulator's, and that for electrons is the insulator's conduction edge less the channel's. By our own rule, the glass's valence edge passes over one filled level for every 20 anions, which in oxides usually puts it 0.2 to 0.7 eV under the highest, and with nitrogen can put it further. Its conduction edge passes over up to as many empty levels that are spread over fewer than ten atoms.", "run_times": ["r²SCAN and HSE06 on the channel's crystal (4 atoms): 11 s on 16 vCPUs (Intel Xeon).", "melt, quench and vibrations of the glass with PET-MAD, 6 runs (122 atoms): 4,022 to 5,899 s each on 4 vCPUs (AMD EPYC).", "r²SCAN relaxation of the glass in the DFT code, 5 runs (122 atoms): 102 to 635 s each on 16 vCPUs (AMD EPYC, Intel Xeon).", "levels of the glass in the DFT code, once with HSE06 and twice with dielectric-dependent PBE0, 5 runs (122 atoms): 272 to 422 s each on 16 vCPUs (AMD EPYC).", "r²SCAN relaxation of the glass in the DFT code, with no result: 557 s on 16 vCPUs (Intel Xeon).", "melt and quench of the insulator on the channel with PET-MAD, 10 runs (299 atoms): 1,350 to 2,890 s each on 16 vCPUs (AMD EPYC).", "r²SCAN relaxation of the stack in the DFT code, 10 runs (389 atoms): 254 to 959 s each on 16 vCPUs (AMD EPYC, Intel Xeon)."]}